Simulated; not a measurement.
{"formula": "K2PaU3O12", "space_group": "R-3m", "property": "magnetic ground state among collinear orders", "method": {"name": "r²SCAN", "program": "dft", "known_error": "On compounds of Ce, Yb and the actinides in our tests, it told rightly whether a magnet has a net moment or is an antiferromagnet in 29 of 41, and gave moments to 30 of 43 that have no magnetic order. Its competing phases and elements may have used any of our builds. Put on one zero, their energies agreed within 0.13 meV per atom in nine of ten, but about one magnetic run in fifty ended in another state."}, "notes": ["The moments are spins alone, and a site's is that within a sphere whose radius is about 0.4 of its atom's shortest bond.", "The values with spin–orbit coupling rest on a further run, with no atom moved and the spins started along c. All the others leave it out.", "The polarisation is averaged over about 0.1 eV.", "Few compounds of Pa have been made, so a missing competing phase is likelier than usual.", "r²SCAN can give a metal moments that are too large, or that the real one lacks, and can choose the wrong order."], "caution": "Some of these results are doubtful; see the notes after them.", "values": {"magnetic_order": "ferromagnetic", "kind_of_order_is_decided_in_this_method": false, "net_moment_μB_per_formula_unit": 1.0, "magnetisation_T": 0.033, "site_moments_μB": {"U": 0.3}, "spin_polarisation_at_fermi_level_percent": 100, "whole_band_gap_of_the_insulating_spin_eV": 2.77, "with_spin_orbit": {"sizes_of_spin_moments_μB": {"U": 0.24}, "net_spin_moment_μB_per_formula_unit": 0.82}, "without_it_on_the_same_k_points": {"sizes_of_spin_moments_μB": {"U": 0.3}, "net_spin_moment_μB_per_formula_unit": 1.0}, "list_of_orders": [{"order": "parallel spins", "energy_meV_per_magnetic_atom": 0}, {"order": "spins opposed in none of the U–U pairs at 3.98 Å and half at 6.89 Å", "energy_meV_per_magnetic_atom": 0.0}, {"order": "spins opposed in 2/3 of the U–U pairs at 3.98 Å and 1/3 at 6.89 Å", "energy_meV_per_magnetic_atom": 8.6}, {"order": "spins opposed in 2/3 of the U–U pairs at 3.98 Å and half at 6.89 Å", "energy_meV_per_magnetic_atom": 8.6}]}, "structure": {"cell": {"a": 7.955, "c": 19.5}, "sites": [["K", "6c", 0, 0, 0.3203], ["Pa", "3a", 0, 0, 0], ["U", "9d", 0.5, 0, 0.5], ["O", "18h", 0.1216, 0.8784, 0.1898], ["O", "18h", 0.1303, 0.8697, 0.9369]], "relaxed_in": "r²SCAN", "starting_structure": "a calculated one from the Alexandria database"}, "ground_state": {"method": "r²SCAN", "program": "dft", "energy_above_hull_meV_per_atom": 83}, "notes_on_the_results": {"notes": ["By their coarse meshes of k-points, the list's energies can be several meV off.", "The magnetic order is undecided, since the lowest states are too close to rank with confidence. One of them has opposed spins and no net moment, and the values are for another. The pairs that O bridges at over 140° are U–O–U at 3.98 Å (142°).", "This is the lowest state found from seven collinear starts. The list's distances and energies, per U, are from rougher runs with fewer k-points, on the structure relaxed from parallel spins. With the full k-points, and relaxed only where that promised a gain, the best other state lies within 0.1 meV per U of it. The list leaves out further states, from +8.8 up.", "The ground state's Fermi level lies less than 0.1 eV above a gap of about 1.9 eV, with 1 electron between them for every 18 atoms, and less than 0.1 eV below a gap of about 0.7 eV, with 2 holes between them for every 18 atoms. It is a half-metal, with its gap in the minority spin. r²SCAN puts the filled 5f levels of protactinium and uranium too high and the empty ones too low, which can close a gap, and then makes its magnetic order and spin polarisation unreliable. Such salts are usually insulators, so the real crystal may well have a gap.", "Spin–orbit coupling takes the ground state's density of states at the Fermi level from 0.61 to 0.47 per eV per atom."]}}